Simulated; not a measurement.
{"formula": "KNa2BN2", "space_group": "I4/mmm", "property": "band gap", "method": {"name": "HSE06, without phonons or spin–orbit coupling, but for the values that name the coupling", "program": "dft", "known_error": "In our tests on 150 semiconductors to which it gave 1 to 4 eV, HSE06 missed the measured gap by 0.3 eV on average, and was up to about 1 eV too narrow in ionic ones."}, "notes": ["HSE06's band edges were sought on its k-mesh, at points where the ground state's bands lie at or near their edges, and where its own levels pointed to a narrower gap. So a place that symmetry doesn't fix is usually taken from those bands, and is only rough.", "Coordinates of k are in the reciprocal axes of the conventional cell."], "values": {"band_gap_eV": 3.09, "gap_type": "indirect", "valence_top_at": "near k = (0.28, 0, 1)", "conduction_bottom_at": "Γ", "least_direct_gap_eV": 3.49, "least_direct_gap_at": "Γ", "band_gap_with_spin_orbit_eV": 3.09}, "structure": {"cell": {"a": 4.206, "c": 10.272}, "sites": [["K", "2a", 0, 0, 0], ["Na", "4d", 0, 0.5, 0.25], ["B", "2b", 0, 0, 0.5], ["N", "4e", 0, 0, 0.3691]], "relaxed_in": "r²SCAN", "starting_structure": "a calculated one from the Materials Project"}, "ground_state": {"method": "r²SCAN", "program": "dft", "energy_above_hull_meV_per_atom": 0, "band_gap_eV": 2.46, "magnetic_order": "none"}, "notes_on_the_results": {"notes": ["Spin–orbit coupling doesn't change the gap in r²SCAN on this structure, and so is taken not to change HSE06's."]}, "run_times": {"this_property": ["HSE06 single point with band energies (6 atoms, 147 k-points, bands at 4 k-points): 8 s on 16 vCPUs (AMD EPYC).", "r²SCAN+SOC single point with band energies (6 atoms, 128 k-points, with a search for the band edges over many further k-points): 6 s on 16 vCPUs (AMD EPYC).", "Together these used 3.7 vCPU-minutes.", "Of these, the runs added for a study of the band edges with spin–orbit coupling (methods run: r²SCAN+SOC) used 96 vCPU-seconds.", "A calculation may also rest on runs that weren't added for it."]}}